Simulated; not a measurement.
{"formula": "SrCaMgSi2O7", "space_group": "P2_1", "property": "piezoelectric response", "method": {"name": "r²SCAN, from the Berry phases and stresses of strained cells, the Born charges and the vibrations at Γ, at 0 K", "program": "dft", "known_error": "In our tests of r²SCAN on three crystals like wurtzite, d₃₃ was 2 to 20% from the measured one, and a soft crystal's coefficients, or those whose electrons' and atoms' parts largely cancel, can be much further off."}, "notes": ["The coefficients are the independent ones of one domain, in Voigt's notation, with x along a and y in the plane of a and b. e is for a held strain, and d for a free crystal. Both change sign in the inverted crystal.", "The remaining notes are on the crystal's structure and ground state.", "The gap in r²SCAN is typically 20 to 30% too narrow, by our tests."], "structure": {"cell": {"a": 5.075, "b": 7.948, "c": 7.895, "beta": 91.08}, "sites": [["Sr", "2a", 0.0132, 0, 0.0874], ["Ca", "2a", -0.005, 0.6573, 0.4153], ["Mg", "2a", 0.4963, 0.8335, 0.7464], ["Si", "2a", 0.4296, 0.4766, 0.6015], ["Si", "2a", 0.4448, 0.1958, 0.8803], ["O", "2a", 0.2395, 0.696, 0.1216], ["O", "2a", 0.255, 0.9834, 0.3997], ["O", "2a", 0.2777, 0.4168, 0.429], ["O", "2a", 0.2941, 0.0247, 0.8207], ["O", "2a", 0.2835, 0.6486, 0.6606], ["O", "2a", 0.3112, 0.2546, 0.056], ["O", "2a", 0.3258, 0.3344, 0.7402]], "relaxed_in": "r²SCAN", "starting_structure": "a calculated one from the Materials Project"}, "values": {"largest_longitudinal_e_C_per_m2": 0.45, "largest_longitudinal_d_pC_per_N": 4.0, "largest_shear_d_pC_per_N": 6.7, "size_of_hydrostatic_d_pC_per_N": 3.8, "largest_longitudinal_g_mV_m_per_N": 52.7, "largest_thickness_coupling_k2_percent": 1.9, "largest_shear_thickness_coupling_k2_percent": 1.9, "largest_clamped_film_e31f_C_per_m2": 0.37, "largest_harvesting_figure_GPa": 1.5, "e_C_per_m2": {"e14": -0.17, "e16": -0.17, "e21": -0.5, "e22": -0.4, "e23": -0.04, "e25": 0.02, "e34": -0.09, "e36": 0.19}, "d_pC_per_N": {"d14": -2.6, "d16": -5.0, "d21": -3.4, "d22": -2.5, "d23": 2.1, "d25": 0.9, "d34": -1.7, "d36": 6.0}, "elastic_constants_GPa": {"C11": 149, "C12": 51.5, "C13": 58.2, "C22": 156, "C23": 77.8, "C33": 166, "C44": 60.4, "C55": 40.9, "C66": 32.9, "C15": 4.2, "C25": 2.0, "C35": -0.3, "C46": 1.9}}, "ground_state": {"method": "r²SCAN", "program": "dft", "energy_above_hull_meV_per_atom": 11, "magnetic_order": "none"}, "notes_on_the_results": {"notes": ["The longitudinal e is largest in size along (x, y, z) = (0.61, 0.80, 0.00), at −0.45 C/m². Of that, +0.01 comes from the electrons with the atoms held, and −0.46 from the atoms' shifts, to which the vibration at 127 cm⁻¹ (49% O and 31% Ca, by kinetic energy) gives −0.27.", "A plate's most nearly longitudinal thickness vibration has a coupling k² of up to 1.9%, with the plate's normal along (x, y, z) = (−0.71, −0.71, 0.03). Along it, the static permittivity with the cell held is 8.5, and the stiffness against stretching is 135 GPa. A shear thickness vibration's k² is up to 1.9%, with the normal along (x, y, z) = (−0.40, 0.75, 0.53). Its motion is along (x, y, z) = (0.75, −0.22, 0.62), with an e of 0.27 C/m² in size and a stiffness at zero field of 43.2 GPa. The static permittivity along that normal is 9.7.", "In a film that its substrate holds in the plane, the transverse coefficient e₃₁,f, which is the charge on its faces for a stretch in the plane, is up to 0.37 C/m² in size, with the film's normal along b. With that normal, e₃₁,f is −0.37 C/m² for a stretch along (x, y, z) = (1.00, 0.00, −0.04), against +0.16 for one across that. Of the −0.37, 0.00 comes from the electrons with the atoms held, and −0.37 from the atoms' shifts, to which the vibration at 127 cm⁻¹ (49% O and 31% Ca, by kinetic energy) gives −0.39. The harvesting figure e₃₁,f²/ε is up to 1.5 GPa, with the normal along b, where the film's relative permittivity is 10.1.", "In size, the largest longitudinal d is 4.0 pC/N, along (x, y, z) = (−0.70, −0.70, 0.17). The largest voltage coefficient g of a plate with electrodes on its faces, which is d over the free crystal's permittivity, both along its normal, is 52.7 mV m/N, along (x, y, z) = (−0.78, 0.61, 0.12). The largest shear coefficient of any cut is 6.7 pC/N in size, with the field along (x, y, z) = (−0.38, 0.00, 0.92), and the shear in the plane normal to the field. The hydrostatic coefficient, which is the polarisation that an equal pressure on all sides gives, is 3.8 pC/N in size. For a field along the polar axis, in whichever sense gives the larger result, the least of the three principal strain coefficients is −2.1 pC/N."]}, "run_times": {"this_property": ["r²SCAN DFPT Γ-point phonons, permittivity and Born charges with their ground state (24 atoms, 36 k-points, further k-points of its own for the field's response): 57 s on 16 vCPUs (AMD EPYC).", "r²SCAN single point with Berry-phase polarisation, 9 runs (24 atoms, 80 k-points): 8 to 22 s each on 16 vCPUs, summing to 2.0 min.", "Together these used 47 vCPU-minutes."]}}